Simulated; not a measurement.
{"formula": "Pd4PtAg5", "space_group": "P-1", "property": "plasma frequency and Fermi velocity", "method": {"name": "r²SCAN", "program": "The DFT code and BoltzTraP2 26.3.1", "known_error": "In our tests on 28 metals, its plasma frequencies missed the measured ones by 13% in the median and were mostly too high, most of all in the magnets Fe and FeSn, at 1.7 and 2.6 times the measured."}, "notes": ["BoltzTraP2 interpolated the bands from 14626 irreducible k-points. The sums over the Fermi surface are at 300 K, without spin–orbit coupling. The plasma frequency is Drude's, unscreened. All electrons are taken to have one mean free path λ, which isn't calculated. Correlations that make electrons heavier are left out."], "values": {"plasma_frequency_eV": 4.29, "rms_fermi_velocity_1e5_m_per_s": 4.63, "resistivity_times_mean_free_path_1e-16_ohm_m2": 14.8, "lowest_plasma_frequency_eV": 3.71, "highest_plasma_frequency_eV": 4.68, "resistivity_times_mean_free_path_along_best_axis_1e-16_ohm_m2": 12.2, "resistivity_times_mean_free_path_along_worst_axis_1e-16_ohm_m2": 18.1}, "structure": {"cell": {"a": 4.872, "b": 5.671, "c": 6.336, "alpha": 77.04, "beta": 74.98, "gamma": 73.77}, "sites": [["Pd", "2i", 0.1995, 0.2955, 0.5991], ["Pd", "2i", 0.4055, 0.0961, 0.1945], ["Pt", "1a", 0, 0, 0], ["Ag", "1c", 0, 0.5, 0], ["Ag", "2i", 0.1999, 0.801, 0.6022], ["Ag", "2i", 0.3947, 0.6005, 0.2041]], "relaxed_in": "r²SCAN", "starting_structure": "a calculated one from the Alexandria database"}, "ground_state": {"method": "r²SCAN", "program": "dft", "energy_above_hull_meV_per_atom": 18, "magnetic_order": "none"}, "notes_on_the_results": {"notes": ["The plasma frequency is 4.68 eV at 3° from the normal to the ab plane, 4.41 at 11° from the normal to the ac plane and 3.71 at 5° from a, with a root mean square of 4.29. On their own k-mesh, these sums have 0.53 states per eV and atom at the Fermi level.", "The resistivity times λ is 12.2 × 10⁻¹⁶ Ω m² at 9° from the normal to the ab plane, 15.1 at 13° from [1−10] and 18.1 at 20° from [110], with a harmonic mean of 14.8."]}, "run_times": {"this_property": ["r²SCAN single point with band energies, 30 runs (10 atoms, 288 k-points): from 18 s (bands at 244 k-points) to 41 s (bands at 914 k-points) on 16 vCPUs (AMD EPYC), summing to 15 min.", "BoltzTraP2, band interpolation and Boltzmann transport, 3 runs (10 atoms, 6 bands): from 10 s (244 irreducible k-points) to 20 s (1,826 irreducible k-points) on 4 vCPUs (AMD EPYC), summing to 41 s.", "BoltzTraP2, band interpolation and Boltzmann transport, 2 runs (10 atoms, 6 bands): 56 s (5,104 irreducible k-points) and 11 min (14,626 irreducible k-points) on 32 vCPUs (Intel Xeon).", "Together these used 10 vCPU-hours."]}}